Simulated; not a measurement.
{"formula": "Sr2Pd4CuGe3", "space_group": "P-4m2", "property": "electric field gradients and quadrupole couplings", "method": {"name": "r²SCAN", "program": "our DFT code", "known_error": "In our tests on 74 crystals, 83 quadrupole couplings of various elements lay typically 10% from the measured ones, and within 25% four times in five, though small ones can be far off."}, "notes": ["The gradients are for atoms at rest. Vzz is the tensor's principal value of largest size. A coupling is the size of eQVzz/h, for the isotope's tabulated quadrupole moment Q (Stone, IAEA, INDC(NDS)-0833, 2021). A site's number counts its element's sites in the structure's order."], "caution": "Some of these results are doubtful; see the notes after them.", "structure": {"cell": {"a": 4.377, "c": 10.137}, "sites": [["Sr", "2g", 0, 0.5, 0.2561], ["Pd", "1a", 0, 0, 0], ["Pd", "1b", 0.5, 0.5, 0], ["Pd", "2g", 0, 0.5, 0.6272], ["Cu", "1c", 0.5, 0.5, 0.5], ["Ge", "1d", 0, 0, 0.5], ["Ge", "2g", 0, 0.5, 0.8752]], "relaxed_in": "r²SCAN", "starting_structure": "a calculated one from the Alexandria database"}, "values": {"sites": {"Sr": {"Vzz_1e21_V_per_m2": -0.73, "asymmetry": 0.1, "isotope": "87Sr", "quadrupole_coupling_size_MHz": 5.35, "highest_NQR_line_MHz": 0.891}, "Pd1": {"Vzz_1e21_V_per_m2": 4.25, "asymmetry": 0.0, "isotope": "105Pd", "quadrupole_coupling_size_MHz": 67.8, "highest_NQR_line_MHz": 20.3}, "Pd2": {"Vzz_1e21_V_per_m2": 4.66, "asymmetry": 0.0, "isotope": "105Pd", "quadrupole_coupling_size_MHz": 74.4, "highest_NQR_line_MHz": 22.3}, "Pd3": {"Vzz_1e21_V_per_m2": 4.5, "asymmetry": 0.03, "isotope": "105Pd", "quadrupole_coupling_size_MHz": 71.8, "highest_NQR_line_MHz": 21.5}, "Cu": {"Vzz_1e21_V_per_m2": 2.0, "asymmetry": 0.0, "Vzz_axis": "along c", "isotope": "63Cu", "quadrupole_coupling_size_MHz": 10.6, "highest_NQR_line_MHz": 5.31}, "Ge1": {"Vzz_1e21_V_per_m2": -6.52, "asymmetry": 0.0, "isotope": "73Ge", "quadrupole_coupling_size_MHz": 30.9, "highest_NQR_line_MHz": 5.15}, "Ge2": {"Vzz_1e21_V_per_m2": -1.03, "asymmetry": 0.89, "isotope": "73Ge", "quadrupole_coupling_size_MHz": 4.9, "highest_NQR_line_MHz": 0.761}}}, "ground_state": {"method": "r²SCAN", "program": "our DFT code", "energy_above_hull_meV_per_atom": 18, "magnetic_order": "none"}, "notes_on_the_results": {"notes": ["By Löwdin's projections, Cu's d orbitals hold 9.78 electrons, and dxy + dx²−y² − (dxz + dyz)/2 − dz² is −0.02, with z along the axis of Vzz. These counts move charge from anions to cations, so they compare only between sites with like neighbours, and to about 0.03 electron. A positive imbalance makes Vzz more positive, but uneven p orbitals, which aren't counted, often outweigh it.", "The gradient at Pd1, Pd2 and Pd3 is what is left of large parts that cancel. In our repeats of gradients over 0.3 × 10²¹ V/m² that passed our other checks, our DFT code's and VASP's sizes differed by over a quarter at 3 of 36 sites of Pd and 12 of 55 of Pt.", "At Sr, Pd1, Pd2, Pd3, Ge1 and Ge2, a coarser mesh of k-points may change the gradient by up to a quarter, or by 0.04 × 10²¹ V/m² where it is small.", "Where the asymmetry is near 1, Vzz's sign and axis say little."]}, "run_times": {"this_property": ["Our DFT code, r²SCAN single point with electric field gradients (10 atoms, 2,028 k-points): 34 s on 16 vCPUs (AMD EPYC).", "Our DFT code, r²SCAN single point with electric field gradients (10 atoms, 968 k-points): 57 s on 4 vCPUs (AMD EPYC).", "Our DFT code, r²SCAN single point (10 atoms, 432 k-points): 49 s on 4 vCPUs (AMD EPYC).", "Together these used 16 vCPU-minutes."]}}